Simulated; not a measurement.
{"material": "amorphous Sn₆₃Ga₂₂Zn₁₅ oxide", "nominal_atomic_percent": {"Ga": 8.03, "O": 63.5, "Sn": 22.99, "Zn": 5.47}, "how_its_cells_were_made": "The learned potential PET-MAD-S 1.6 cooled 6 melts of about 100 atoms (starting temperature 3100 to 3500 K) at 68 to 77 K/ps, with its pressure corrected to DFT's, to 45% of their starting temperature, and then to 300 K in a few ps. VASP, in r²SCAN+rVV10 without spin, then relaxed each glass's atoms and volume at 0 K. Springs kept the hot anions from pairing. So fast a quench leaves more disorder than a real glass has, and the composition may really crystallise or unmix.", "cell": "Number 1 of 6. One cell's values scatter about the glass's.", "atoms_in_the_cell": {"Ga": 8, "O": 63, "Sn": 23, "Zn": 5}, "structure": {"method": "A learned potential's quench, last relaxed in r²SCAN+rVV10 by our DFT code.", "cubic_cell_side_angstrom": 10.637, "positions_angstrom": {"Ga": [[7.4, 6.32, 3.6], [8.65, 9.14, 3.33], [8.13, 3.57, 5.58], [0.65, 0.62, 8.22], [4.13, 2.39, 3.9], [4.1, 2.25, 9.06], [10.44, 3.8, 8.05], [1.52, 4.78, 4.08]], "O": [[7.84, 0.01, 4.11], [3.02, 1.71, 2.51], [6.15, 5.02, 2.85], [5.81, 1.8, 4.35], [7.43, 8.37, 9.79], [6.07, 0.03, 2.0], [9.61, 4.45, 6.53], [2.08, 9.63, 10.44], [4.31, 7.43, 2.25], [8.87, 1.08, 1.81], [8.2, 1.64, 6.33], [5.24, 9.72, 4.96], [3.79, 3.21, 7.54], [7.09, 8.07, 2.4], [0.83, 2.34, 7.63], [8.52, 5.85, 2.12], [9.88, 6.32, 0.06], [2.58, 6.5, 4.12], [4.33, 5.76, 6.14], [5.77, 3.25, 9.4], [1.13, 8.4, 1.95], [10.01, 10.26, 7.31], [6.73, 6.05, 0.03], [1.66, 4.68, 5.94], [0.58, 7.26, 5.8], [7.62, 3.09, 0.97], [8.25, 2.96, 3.83], [5.32, 2.52, 1.83], [5.07, 8.76, 8.08], [5.7, 1.02, 7.39], [3.55, 8.22, 6.15], [0.96, 5.07, 8.81], [1.99, 7.66, 8.06], [2.03, 6.89, 10.48], [7.97, 0.62, 9.34], [3.43, 4.07, 3.89], [3.7, 9.82, 2.11], [4.25, 5.71, 9.05], [6.39, 6.49, 7.61], [0.5, 3.58, 3.12], [2.27, 9.45, 4.32], [0.03, 0.81, 9.98], [8.56, 7.64, 4.5], [1.72, 4.86, 1.41], [9.22, 8.97, 1.52], [7.32, 9.25, 6.71], [2.38, 10.63, 7.7], [0.29, 1.46, 4.76], [4.24, 5.07, 1.1], [0.83, 0.73, 1.86], [10.41, 3.34, 0.6], [5.71, 7.19, 4.36], [8.88, 3.12, 8.91], [2.86, 2.98, 10.28], [0.15, 6.09, 3.48], [9.36, 7.27, 7.81], [10.19, 8.83, 9.66], [7.79, 5.39, 5.15], [10.33, 9.56, 4.03], [4.39, 8.38, 10.38], [6.74, 3.65, 6.89], [3.01, 1.42, 5.12], [4.27, 0.61, 9.87]], "Sn": [[3.25, 9.23, 8.81], [4.37, 0.83, 1.18], [2.74, 5.0, 10.33], [0.21, 9.87, 0.68], [2.47, 6.54, 6.35], [6.6, 0.41, 5.72], [7.21, 2.12, 8.17], [9.08, 2.0, 10.63], [8.24, 7.34, 0.73], [2.9, 8.21, 1.08], [6.05, 4.27, 0.84], [5.72, 7.26, 9.39], [4.33, 5.72, 3.26], [5.2, 4.68, 7.56], [5.54, 7.87, 6.27], [9.33, 6.44, 5.97], [0.37, 7.02, 9.16], [1.65, 0.55, 3.66], [8.58, 9.3, 8.37], [10.36, 5.05, 1.71], [5.39, 8.98, 3.04], [0.92, 7.95, 3.91], [7.12, 1.71, 2.69]], "Zn": [[3.24, 10.15, 5.89], [1.56, 2.73, 1.31], [9.65, 0.25, 5.52], [9.9, 2.13, 3.22], [2.24, 2.82, 6.38]]}}, "density": {"method": "The volume that VASP's r²SCAN+rVV10 gave after the learned potential's quench.", "known_error": "It was 4% from the measured density (root mean square) in 45 oxide glasses and dense films.", "g_per_cm3": 6.38}, "thermal_conductivity": {"method": "Calculated by the harmonic theory of Allen and Feldman, in r²SCAN+rVV10 without spin, by our plane-wave PAW DFT code. That relaxed the cell's atoms again at its volume, to 0.003 eV/Å, and found its force constants by perturbation theory, at 500 eV and Γ. They were interpolated to 4×4×4 wavevectors, with the long-ranged forces of the Born charges. A mode's diffusivity sums its couplings to the others by the heat flux, and we gave that sum's delta function a Gaussian's standard deviation of 1.1 meV, which is four spacings of the lower half of the modes. The modes have Bose–Einstein statistics, and the structure is frozen at every temperature. Anharmonicity, the long free paths of sound waves, any electrons' heat and a film's interfaces are left out.", "known_error": "It usually reads low, and it failed its check on films. For about 55 bulk oxide glasses at room temperature, it gave a median 0.8 of the measured value, and 0.65 to 1.1 for eight in ten. About a quarter of those were measured as diffusivities, which we multiplied by our own heat capacities. For 19 oxide and nitride films the median was 0.8 too, but that range was 0.5 to 1.6, and it predicted the changes between one laboratory's films no better than assuming none. In–Zn and In–Ga–Zn oxides read 0.45 to 0.75, and no oxide of Hf or Zr could be checked. Other temperatures are nearly unchecked, and the cold values can be much lower still, as Si₃N₄'s was at 100 K.", "at_300_k_w_per_m_k": 0.837, "along_x_y_and_z_at_300_k_w_per_m_k": [0.845, 0.834, 0.832], "by_temperature_w_per_m_k": {"100 K": 0.442, "150 K": 0.598, "200 K": 0.707, "250 K": 0.783, "300 K": 0.837, "400 K": 0.903, "500 K": 0.94, "600 K": 0.962}}, "dielectric_response": {"method": "Perturbation theory in r²SCAN+rVV10 by our DFT code, on a shifted 2×2×2 mesh, with the ions' part from the harmonic modes at Γ. One soft mode can dominate that part in a cell.", "known_error": "These weren't themselves checked against measurements. In 356 oxide cells both constants were a median 2% above those of a method in VASP, whose static constant erred by about 25% against measured oxides. That one was 1.6 to 1.8 times too high for five of nine films with much La or Zr, and only 0.4 to 0.6 of the four highest measured constants, those of Nb₂O₅, SrTa₂O₆, LaLuO₃ and a bismuth borate.", "electronic_dielectric_constant": 4.23, "static_dielectric_constant": 18.4, "mean_born_charges_e": {"Ga": 3.1, "O": -2.08, "Sn": 4.11, "Zn": 2.29}}, "run_times": ["r²SCAN+rVV10 relaxation, perturbation theory with a field and Allen–Feldman sums in our DFT code (99 atoms): 551 s on 16 vCPUs (AMD EPYC)."]}